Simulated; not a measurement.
{"formula": "Cs3Pa3ZrTe8", "space_group": "R-3m", "property": "Bader charges", "method": {"name": "r²SCAN+rVV10, with Bader's analysis of the density", "program": "our DFT code", "known_error": "In our tests on over 100 crystals, our DFT code's and VASP's mean charges of an element differed by 0.01 e in the median, and by about 0.3 e at most, in perchlorates, where our DFT code's match a calculation with all the electrons."}, "notes": ["A Bader charge is not an oxidation state: in a salt it's usually smaller, and in an alloy it also counts how the atoms share the space.", "Our own script averages the atoms' charges, and gives any maximum of the density on a bond between two like atoms of a non-metal or metalloid to those atoms.", "Electrons between the atoms, as in an electride, count as an atom's unless the density has a maximum there.", "The values leave out spin–orbit coupling.", "The remaining notes are on the crystal's structure and ground state.", "Few compounds of Pa have been made, so a missing competing phase is likelier than usual.", "A partly filled 5f shell has several states in r²SCAN, and a calculation can end in one that is up to 0.1 eV per atom above the lowest, with another gap and another ranking of the magnetic orders. In our tests, r²SCAN's volumes for metals with moments on uranium, plutonium or americium ran from 6% too small to 15% too large.", "The ground state's moments on protactinium are the spins alone, without the orbital moments that spin–orbit coupling brings. The real moments on protactinium, and their order, may be quite different, and in many such metals they vanish.", "DFT can miss strong correlation in the 5f bands of protactinium, so the real states at the Fermi level may be quite different.", "r²SCAN+rVV10 can give a metal moments that are too large, or that the real one lacks, and can choose the wrong order."], "caution": "The crystal's structure or ground state is in some doubt; see the notes after the results.", "structure": {"cell": {"a": 8.68, "c": 27.759}, "sites": [["Cs", "9d", 0.5, 0, 0.5], ["Pa", "9e", 0.5, 0, 0], ["Zr", "3a", 0, 0, 0], ["Te", "6c", 0, 0, 0.2664], ["Te", "18h", 0.1609, 0.8391, 0.0639]], "relaxed_in": "r²SCAN+rVV10", "starting_structure": "a calculated one from the Alexandria database"}, "values": {"mean_charges_e": {"Cs": 0.76, "Pa": 1.78, "Zr": 1.65, "Te": -1.16}, "mean_basin_volumes_Å3": {"Cs": 39.5, "Pa": 24.0, "Zr": 17.1, "Te": 46.2}}, "ground_state": {"method": "r²SCAN+rVV10", "program": "our DFT code", "energy_above_hull_meV_per_atom": 50, "magnetic_order": "antiferromagnetic", "kind_of_order_is_decided_in_this_method": false}, "notes_on_the_results": {"notes": ["The basins leave out 4% of the cell, where the density is under 0.001 electrons per bohr³.", "The remaining notes are on the crystal's structure and ground state.", "The magnetic order is undecided, since the lowest states are too close to rank with confidence.", "The Zr ions lie on a symmetry axis and, by a rough count from the net moment, may have their d level partly filled. Uniform strains that split it led to no clearly lower state, but no run started from a Jahn–Teller distortion that alternates from ion to ion. So r²SCAN+rVV10 could have missed a gap that needs such a distortion, or an order of the orbitals or charges.", "Spin–orbit coupling takes the ground state's density of states at the Fermi level from 0.52 to 0.84 per eV per atom. So large a change may come from a sharp peak, and is then unreliable."]}, "run_times": {"this_property": ["Our DFT code, r²SCAN+rVV10 single point with Bader charges (30 atoms, 98 k-points, spin-polarised): 3.9 min on 16 vCPUs (Intel Xeon)."]}}